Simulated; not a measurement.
{"conductor": "Ir (fcc)", "boundary": "Σ73 (830)[001] symmetric tilt boundary", "disorientation_deg": 41.1, "series": ["The resistance of grain boundaries in Ir (fcc): symmetric tilt about [001]", "The resistance of the Σ73 (830)[001] symmetric tilt boundary in cubic conductors"], "method": "Landauer transmission at zero bias between two semi-infinite perfect crystals, from plane-wave PAW DFT in our DFT code, in r²SCAN, PBEsol, LAK (the meta-GGA of Lebeda, Aschebrock and Kümmel) and PBEsol+SOC (with spin–orbit coupling), all on one structure. The junction's potential comes from a slab of 221 atoms, with about 15 Å or more of each crystal, k-points that span 38 Å or more, a Gaussian smearing of 0.1 eV and no search for lower electronic states. Each crystal's potential comes from a bulk run of its own. The plane waves fade out smoothly around 570 eV in r²SCAN, 330 eV in PBEsol, 570 eV in LAK and 330 eV in PBEsol+SOC. The conductance per area, G, is averaged over the electrons' energies at 300 K, with the atoms at rest, and is summed over 244 inequivalent k-points in r²SCAN, which the program refined. With G₁ and G₂ the perfect crystals' ballistic conductances, the specific resistance is 1/G − (1/G₁ + 1/G₂)/2, a formula that takes the arriving electrons' directions to be randomised. 1 fΩ m² is 10⁻¹⁵ Ω m². In r²SCAN, PBEsol, LAK and PBEsol+SOC we left out the program's second self-consistent run, at 300 K and on refined k-points.", "structure_found_by": "The clean boundary is flat, ordered and at 0 K. 1,518 trials on interatomic potentials, ranked by the learned potential PET-MAD, proposed its forms. r²SCAN relaxed the best in a periodic bicrystal, whose boundaries are about 14 Å apart, and this is the lowest that ended soundly, or the simplest that ties with it. It was then set between two perfect crystals at r²SCAN's lattice, which were held at the offset of that bicrystal's grains, and r²SCAN relaxed the 20 Å between them again, in a slab with about 7 Å or more of each.", "tests": "On 15 ordered grain boundaries in 11 conductors, 25 Å of each crystal in the slab changed the resistance by at most 0.5%. Relaxing a region about 10 Å thicker around each of those boundaries changed its resistance by at most 2%. As a second code, SIESTA with TBtrans repeated 200 of our smaller ordered boundaries in PBEsol, on the same structures and by the same formula. Of those, 95 had a guest, and 183 were drawn at random. It gave no result on 2 more. Our DFT code's whole resistance differed from SIESTA's by a median 1.3%, and by at most 20%.", "lab_check": "This method missed its lab check. As a share of what measured polycrystals show for each boundary crossed, which is itself uncertain by up to twofold, the median resistance of clean coincidence boundaries was about 90% in Al, 20% in Cu and 20% in Ni. Against less certain measurements it was about 50% in Au and 80% in Mo. Aluminium's coherent twin resisted 9 times as much as in its one measurement, in each of two programs. Earlier studies by this method missed too, as real boundaries in bulk metals resisted more than the calculated ones.", "doubts": ["Some of these results are doubtful; see the notes after them."], "results": {"r²SCAN": {"specific_resistance_fOhm_m2": 0.751, "conductance_per_fOhm_m2": 0.8063, "perfect_crystal's_ballistic_conductance_per_fOhm_m2": 2.04, "percent_of_channels_reflected": 60.6, "program's_estimate_of_the_k_sum's_error_in_the_conductance_percent": 0.9}, "PBEsol": {"specific_resistance_fOhm_m2": 0.742, "conductance_per_fOhm_m2": 0.814, "perfect_crystal's_ballistic_conductance_per_fOhm_m2": 2.06, "percent_of_channels_reflected": 60.4, "program's_estimate_of_the_k_sum's_error_in_the_conductance_percent": 0.9}, "LAK": {"specific_resistance_fOhm_m2": 0.783, "conductance_per_fOhm_m2": 0.782, "perfect_crystal's_ballistic_conductance_per_fOhm_m2": 2.02, "percent_of_channels_reflected": 61.3, "program's_estimate_of_the_k_sum's_error_in_the_conductance_percent": 1.0}, "PBEsol+SOC": {"specific_resistance_fOhm_m2": 0.77, "conductance_per_fOhm_m2": 0.7791, "perfect_crystal's_ballistic_conductance_per_fOhm_m2": 1.95, "percent_of_channels_reflected": 60.0, "program's_estimate_of_the_k_sum's_error_in_the_conductance_percent": 0.9}}, "range_across_methods_as_percent_of_their_mean": 5.4, "resistivity_that_one_such_boundary_across_a_line_every_10_nm_would_add_uOhm_cm": {"r²SCAN": 7.51, "PBEsol": 7.42, "LAK": 7.83, "PBEsol+SOC": 7.7}, "copper_calculated_likewise": {"boundary": "Σ73 (830)[001] symmetric tilt boundary", "specific_resistance_fOhm_m2": {"r²SCAN": 0.154, "PBEsol": 0.152, "LAK": 0.158}, "this_boundary's_over_that": {"r²SCAN": 4.9, "PBEsol": 4.9, "LAK": 5.0}}, "the_boundary": {"about": "In r²SCAN, for the clean boundary in the periodic bicrystal. A bond joins atoms within 3.28 Å. An atom is disturbed if its neighbours lie, as a root mean square, over a tenth of the shortest bond from their places in either grain.", "lattice_constants_A": [3.845, 3.845, 3.845], "energy_J_m2": 1.877, "excess_volume_A3_per_A2": 0.42, "repeat's_area_A2": 63.2, "the_boundary's_plane_is": "no mirror or glide plane", "disturbed_atoms_per_nm2": 33.3, "net_bonds_missing_per_nm2": 25.3, "shortest_distances_A": {"bicrystal": {"Ir–Ir": 2.36}, "bulk": {"Ir–Ir": 2.72}}}, "its_electrons": {"method": "r²SCAN", "percent_reflected_at_0.15_eV_below_the_Fermi_level_at_it_and_0.15_eV_above": [61, 61, 60], "least_and_most_Bader_charge_e": {"between_the_crystals": {"Ir": [-0.06, 0.05]}, "in_the_lower_crystal": {"Ir": 0.0}}}, "structure": {"repeat_in_the_plane_A": [[3.845, 0.0, 0.0], [-1.9225, 16.4258, 0.0]], "lower_crystal": {"fills_the_heights_below_A": 3.924, "vectors_A": [[-3.845, 0.0, 0.0], [-1.9225, -16.4258, 0.0], [0.0, -6.0753, 0.225]], "atoms_A": [["Ir", 1.922, 11.862, 6.962]]}, "atoms_between_A": [["Ir", 0.0, 8.724, 4.04], ["Ir", 0.0, 2.637, 4.251], ["Ir", 1.922, 12.983, 4.497], ["Ir", 1.922, 6.922, 4.709], ["Ir", 1.922, 0.827, 4.936], ["Ir", 0.0, 11.188, 5.173], ["Ir", 0.0, 5.121, 5.373], ["Ir", 1.922, 15.452, 5.61], ["Ir", 1.922, 9.392, 5.852], ["Ir", 1.922, 3.317, 6.04], ["Ir", 0.0, 13.645, 6.307], ["Ir", 0.0, 7.589, 6.521], ["Ir", 0.0, 1.501, 6.707], ["Ir", 1.922, 11.854, 6.977], ["Ir", 1.922, 5.804, 7.159], ["Ir", 0.0, 16.117, 7.419], ["Ir", 0.0, 10.059, 7.67], ["Ir", 0.0, 3.989, 7.831], ["Ir", 1.922, 14.312, 8.095], ["Ir", 1.922, 8.276, 8.343], ["Ir", 1.922, 2.188, 8.502], ["Ir", 0.0, 12.518, 8.803], ["Ir", 0.0, 6.473, 8.983], ["Ir", 0.0, 0.369, 9.177], ["Ir", 1.922, 10.747, 9.475], ["Ir", 1.922, 4.685, 9.581], ["Ir", 0.0, 14.977, 9.875], ["Ir", 0.0, 8.944, 10.162], ["Ir", 0.0, 2.879, 10.28], ["Ir", 1.922, 13.189, 10.64], ["Ir", 1.922, 7.14, 10.822], ["Ir", 1.922, 1.069, 10.943], ["Ir", 0.0, 11.408, 11.339], ["Ir", 0.0, 5.363, 11.448], ["Ir", 1.922, 15.67, 11.662], ["Ir", 1.922, 9.608, 11.91], ["Ir", 1.922, 3.548, 11.947], ["Ir", 0.0, 13.838, 12.446], ["Ir", 0.0, 7.802, 12.632], ["Ir", 0.0, 1.815, 12.753], ["Ir", 1.922, 11.996, 13.142], ["Ir", 1.922, 5.884, 13.166], ["Ir", 0.0, 16.31, 13.226], ["Ir", 1.922, 14.747, 14.235], ["Ir", 1.922, 2.911, 14.336], ["Ir", 1.922, 8.918, 14.346], ["Ir", 0.0, 4.806, 14.839], ["Ir", 0.0, 10.84, 14.926], ["Ir", 1.922, 0.548, 15.491], ["Ir", 1.922, 6.573, 15.579], ["Ir", 1.922, 12.617, 15.684], ["Ir", 0.0, 2.316, 16.015], ["Ir", 0.0, 8.402, 16.098], ["Ir", 0.0, 14.446, 16.269], ["Ir", 1.922, 4.111, 16.648], ["Ir", 1.922, 10.164, 16.73], ["Ir", 1.922, 16.275, 17.097], ["Ir", 0.0, 5.944, 17.293], ["Ir", 0.0, 11.975, 17.422], ["Ir", 1.922, 1.654, 17.855], ["Ir", 1.922, 7.729, 17.978], ["Ir", 1.922, 13.789, 18.132], ["Ir", 0.0, 3.446, 18.462], ["Ir", 0.0, 9.513, 18.592], ["Ir", 0.0, 15.563, 18.838], ["Ir", 1.922, 5.26, 19.096], ["Ir", 1.922, 11.315, 19.244], ["Ir", 0.0, 0.955, 19.573], ["Ir", 0.0, 7.052, 19.754], ["Ir", 0.0, 13.102, 19.928], ["Ir", 1.922, 2.786, 20.271], ["Ir", 1.922, 8.853, 20.429], ["Ir", 1.922, 14.892, 20.661], ["Ir", 0.0, 4.567, 20.896], ["Ir", 0.0, 10.634, 21.076], ["Ir", 1.922, 0.266, 21.33], ["Ir", 1.922, 6.38, 21.564], ["Ir", 1.922, 12.432, 21.755], ["Ir", 0.0, 2.08, 22.018], ["Ir", 0.0, 8.177, 22.229], ["Ir", 0.0, 14.23, 22.447], ["Ir", 1.922, 3.901, 22.703], ["Ir", 1.922, 9.97, 22.897], ["Ir", 1.922, 16.029, 23.128], ["Ir", 0.0, 5.696, 23.356], ["Ir", 0.0, 11.766, 23.574], ["Ir", 1.922, 1.414, 23.808]], "upper_crystal": {"fills_the_heights_above_A": 23.917, "vectors_A": [[3.845, 0.0, 0.0], [1.9225, 16.4258, 0.0], [0.0, 6.0753, 0.225]], "atoms_A": [["Ir", 0.0, 4.564, 20.88]]}}, "notes_on_the_results": {"doubts": ["In the transmission's longer slab r²SCAN leaves a force of 0.11 eV/Å on a relaxed atom."]}, "run_times": ["r²SCAN relaxation between two leads, in our DFT code (149 atoms): 392 s on 32 vCPUs (AMD EPYC).", "r²SCAN transmission in our DFT code (221 atoms): 14,493 s on 32 vCPUs (Intel Xeon).", "PBEsol transmission in our DFT code (221 atoms): 9,217 s on 32 vCPUs (Intel Xeon).", "LAK transmission in our DFT code, in which at least one calculation stopped for want of memory (221 atoms): 1,098 s on 32 vCPUs (AMD EPYC 9755).", "LAK transmission in our DFT code (221 atoms): 430 s on one H100.", "PBEsol+SOC transmission in our DFT code (221 atoms): 2,377 s on one H100."]}